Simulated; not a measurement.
{"formula": "Mn3InN", "space_group": "Pm-3m", "property": "optical response and colour of a metal", "method": {"name": "r²SCAN", "program": "dft", "known_error": "In our tests on 21 metals, its reflectance near 633 nm missed the measured one by 4 percentage points in the median, but by 19 to 28 in copper, TiN and AuAl₂, and in an earlier test by 38 in VN."}, "notes": ["The spectrum is that of independent particles, without local fields or spin–orbit coupling. The free electrons' damping isn't calculated, but taken as 0.1 eV. The transitions between bands are smeared by 0.1 eV, and their lifetimes, which would smooth peaks and dips, are left out.", "A reflectance is a flat surface's at normal incidence, and the colour is that of its mirror reflection in daylight. They and ε are means over polarisations. The film is free-standing and has that mean ε, and the sunlight is AM1.5G. The sphere is far smaller than the wavelength, and a value for a range is a mean over photon energy.", "These are the figures of the magnetic order that is given, and can change much with that order. The plasma energy and colour can be far off if the moments are false. Its magnetic order, with its orbitals, has less symmetry than the structure, and so adds to any difference between polarisations. Domains, or warmth, would average that part out.", "The lowest plasmon is taken as the first energy at which ε₁ rises through zero with an ε₂ under 2, or under 5 if that zero is sharp. The strongest peak of energy loss can lie far higher. Over 8 eV ε₁ often grazes zero, so the plasmon can be many eV wide, and another zero could have counted. Its energy hasn't been tested against measurement.", "The remaining notes are on the crystal's structure and ground state.", "r²SCAN can give a metal moments that are too large, or that the real one lacks, and can choose the wrong order.", "r²SCAN's large moments on Mn made several metals' volumes over 5% too large in our tests."], "caution": "The crystal's structure or ground state is in some doubt; see the notes after the results.", "values": {"unscreened_plasma_energy_of_free_electrons_eV": 4.35, "lowest_plasmon_eV": 14.18, "interband_onset_eV": null, "reflectance_percent": {"450 nm": 43, "550 nm": 42, "633 nm": 45, "650 nm": 46}, "permittivity_at_633_nm": {"ε1": 2.0, "ε2": 14}, "interband_ε2": {"0.5 eV": 47, "0.75 eV": 18, "1 eV": 15, "1.25 eV": 17, "1.5 eV": 16, "2 eV": 13, "3 eV": 12, "5 eV": 7.9}, "colour_CIELAB": {"L*": 71, "a*": 2, "b*": 0, "C*": 2}, "sunlight_absorbed_by_an_opaque_piece_percent": 48, "daylight_through_a_10_nm_film_percent": 34, "width_of_hyperbolic_range_eV": null, "absorption_of_a_small_sphere_in_water_um2_per_um3": {"400 to 700 nm": 17, "700 to 1350 nm": 8.0}, "mean_interband_ε2_from_800_to_2500_nm": 19}, "structure": {"cell": {"a": 4.097}, "sites": [["Mn", "3c", 0, 0.5, 0.5], ["In", "1a", 0, 0, 0], ["N", "1b", 0.5, 0.5, 0.5]], "relaxed_in": "r²SCAN", "starting_structure": "a calculated one, made by putting other elements into a structure from the Materials Project or the Crystallography Open Database and relaxing it with the learned potential PET-OMat"}, "ground_state": {"method": "r²SCAN", "program": "dft", "energy_above_hull_meV_per_atom": 0, "magnetic_order": "ferrimagnetic"}, "notes_on_the_results": {"notes": ["The free electrons' plasma energy is 4.35 eV (4.6 along c, 4.2 along b and 4.2 along a). The mean ε₁ first rises through zero at 1.27 eV, but with an ε₂ of 18 that is too damped to count as a plasmon. The lowest zero that is sharp, or has little loss, is the plasmon at 14.18 eV.", "The mean ε₂ of the transitions between bands is already over 1 at 0.3 eV, the lowest energy that is looked at, so no onset is given. A clear window, in which it stays under 1 just above the plasmon, is looked for only where the plasmon lies under 5 eV.", "At 633 nm, depending on the polarisation, the reflectance runs from 43 to 46%, a contrast of 3 points.", "The absorption of a small sphere of it in water has no strong, clear peak between 0.5 and 5 eV, but rises to 56 μm² per μm³ by 5 eV. The sphere's plasmon needs ε₁ near −3.5 and a small ε₂.", "From 3.73 eV to 4.74 eV, ε₁ is negative for one polarisation and positive for another, and that is the widest of several such stretches. But to count as hyperbolic it has to be larger in size than ε₂ in both, and no such range is 0.05 eV wide. Within that stretch it comes nearest at 4.28 eV, where ε is −1.7 + 9.2i along a and 1.3 + 9.2i along c.", "The order of its spins splits polarisations that the structure makes alike, so its contrast between polarisations and any hyperbolic range may owe something to that order, and aren't given as values.", "The remaining notes are on the crystal's structure and ground state.", "A non-collinear magnetic order, of which none was calculated, is likely to be lower."]}, "run_times": {"this_property": ["r²SCAN single point with independent-particle optics (5 atoms, 1,296 k-points, 648-point k-mesh for the optics, 73 bands, k·p interpolation between the k-points, spin-polarised): 64 s on 4 vCPUs (AMD EPYC)."]}}